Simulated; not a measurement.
{"material": "amorphous Mg₀.₉Zn₀.₁O₁ on 4H-SiC", "family": "amorphous insulators on GaN and silicon carbide", "design": {"channel": "4H-SiC", "host": "Mg", "guest": "Zn", "share": 0.1, "nitrogen": 0}, "what": "one cell of amorphous Mg₀.₉Zn₀.₁O₁", "formula": "Mg60Zn7O67", "method": "Quenched from the melt with the learned potential PET-MAD, which also gave the vibrations, and relaxed with its cell in r²SCAN (our DFT code). The gap with vibrations is from one snapshot, so its difference from the gap at rest is noisy. A gap is at Γ. It passes over one filled level for every 20 anions, and up to as many empty ones that are spread over fewer than ten atoms. The optical permittivity is from r²SCAN in VASP.", "check_against_measurements": {"summary": "Barriers for holes were compared with 18 photoemission values from three groups, mostly of simple oxides on GaN. A change of insulator within one group's values was 0.63 eV off, against 1.03 eV for predicting no change, but among the metal oxides alone it was hardly better than predicting no change. Barriers for electrons failed the same check (1.6 eV off, no better than no change), and oxynitrides, the interface's own dipole and the other properties are unchecked.", "properties": {"barrier for holes": {"bar": "missed, with an error in a change of 0.63 eV, where 0.5 was allowed and predicting no change gives 1.03", "least_change_taken_as_resolved": "0.65 eV"}}, "failed": {"barrier for electrons": "an error in a change of 1.63 eV, against a bar of 0.50 and 1.60 for predicting no change"}}, "known_limit": "Against 12 measured cases on GaN and SiC, ten of this method's conduction edges were within about 0.8 eV, as often high as low. MgO's was about 3 eV too low, and that of an oxide of Al and Ti 1.5 eV too high. So a change in the barrier for electrons between insulators was no better than predicting none.", "caveats": ["By our own rule, a cell is partly crystallised if its cations' strongest Bragg peak is over half a perfect crystal's. Glassy ones have 0.15 to 0.4 of it, and some lie between.", "The hybrid's gaps of these glasses can miss those of real films by about 2 eV either way. Silica's is 9.9 eV against a measured 8.9 (Afanas'ev and Stesmans, 2000), and MgO's barriers on GaN are 2.3 eV for holes and 0.1 for electrons, against a measured 1.2 and 2.8 (Supardan and colleagues, 2019)."], "quench_ps": 14.4, "partly_crystallised": true, "density_g_cm3": 3.076, "optical_permittivity_zz": 2.918, "gap_ev": {"r2scan": 3.299, "hse06": 4.33, "dielectric_dependent_pbe0": 5.939, "dielectric_dependent_pbe0_with_vibrations": 5.661}, "cations": {"Mg": {"anions_around": 4.1, "median_bond_angstrom": 1.974}, "Zn": {"anions_around": 3.714, "median_bond_angstrom": 1.975}}, "largest_force_left_ev_angstrom": 0.016, "structure_from_learned_potential": {"lattice_angstrom": [[11.625, 0.0, 0.0], [0.0, 11.625, 0.0], [0.0, 0.0, 11.625]], "sites_fractional": [["O", 0.7227, 0.4391, 0.2532], ["O", 0.6525, 0.915, 0.4175], ["O", 0.246, 0.6221, 0.4439], ["Mg", 0.6064, 0.9098, 0.0559], ["O", 0.4314, 0.0126, 0.5062], ["Mg", 0.0156, 0.1959, 0.0173], ["Mg", 0.135, 0.4992, 0.4094], ["Mg", 0.3832, 0.6225, 0.5473], ["Zn", 0.7181, 0.853, 0.762], ["Zn", 0.8417, 0.4414, 0.3695], ["O", 0.3615, 0.9068, 0.8282], ["Mg", 0.8014, 0.3376, 0.1335], ["Mg", 0.5222, 0.1679, 0.0638], ["O", 0.2958, 0.7427, 0.6614], ["Mg", 0.558, 0.6798, 0.9136], ["Mg", 0.4495, 0.8076, 0.7155], ["O", 0.1213, 0.727, 0.2292], ["Mg", 0.3909, 0.9546, 0.1897], ["O", 0.6209, 0.6891, 0.2616], ["Mg", 0.9473, 0.8312, 0.6597], ["Mg", 0.5401, 0.7961, 0.3719], ["O", 0.9097, 0.4242, 0.6645], ["O", 0.7596, 0.8891, 0.1226], ["O", 0.8862, 0.7837, 0.3668], ["O", 0.722, 0.7483, 0.8988], ["Mg", 0.5874, 0.993, 0.564], ["O", 0.9856, 0.8482, 0.0079], ["O", 0.4756, 0.1508, 0.7297], ["Mg", 0.7687, 0.7685, 0.2456], ["O", 0.591, 0.1919, 0.3584], ["O", 0.2733, 0.4171, 0.9975], ["O", 0.2057, 0.7048, 0.954], ["Mg", 0.8087, 0.8893, 0.4742], ["Mg", 0.982, 0.3134, 0.5565], ["Mg", 0.1298, 0.1568, 0.7466], ["O", 0.1666, 0.5119, 0.7569], ["O", 0.9801, 0.1909, 0.6754], ["O", 0.0531, 0.9622, 0.2188], ["Mg", 0.4943, 0.6701, 0.1481], ["Mg", 0.7358, 0.0968, 0.104], ["Mg", 0.3148, 0.9336, 0.4152], ["Mg", 0.0118, 0.5515, 0.7067], ["Mg", 0.1235, 0.848, 0.1108], ["O", 0.0671, 0.8555, 0.7759], ["O", 0.1607, 0.8768, 0.4565], ["Mg", 0.3969, 0.2551, 0.8351], ["Mg", 0.6147, 0.5606, 0.378], ["O", 0.9753, 0.5397, 0.3649], ["O", 0.3144, 0.0622, 0.299], ["O", 0.7505, 0.2424, 0.8146], ["O", 0.1616, 0.1946, 0.1137], ["O", 0.2106, 0.3879, 0.2961], ["Mg", 0.678, 0.3749, 0.9047], ["O", 0.7488, 0.5592, 0.4934], ["Mg", 0.3028, 0.2748, 0.0808], ["O", 0.9491, 0.6103, 0.861], ["Mg", 0.7652, 0.0887, 0.8799], ["Mg", 0.6537, 0.678, 0.5964], ["Mg", 0.2475, 0.4044, 0.6468], ["Mg", 0.9065, 0.3025, 0.7836], ["O", 0.1321, 0.3796, 0.5269], ["O", 0.3887, 0.8252, 0.304], ["Mg", 0.4946, 0.0187, 0.8336], ["O", 0.4905, 0.7953, 0.0323], ["O", 0.5533, 0.6791, 0.7309], ["O", 0.3553, 0.2481, 0.4951], ["Mg", 0.2205, 0.5691, 0.0626], ["O", 0.7857, 0.7833, 0.6142], ["O", 0.3779, 0.1563, 0.974], ["Zn", 0.238, 0.0648, 0.9862], ["Mg", 0.474, 0.3704, 0.5145], ["Mg", 0.9078, 0.9742, 0.1433], ["O", 0.7956, 0.4478, 0.0062], ["O", 0.6201, 0.0465, 0.9536], ["Mg", 0.3551, 0.1239, 0.6144], ["Mg", 0.7184, 0.5531, 0.1227], ["O", 0.2679, 0.9276, 0.0756], ["Mg", 0.9286, 0.1831, 0.319], ["O", 0.205, 0.0473, 0.6408], ["Mg", 0.584, 0.3281, 0.2484], ["O", 0.0649, 0.5107, 0.1034], ["Mg", 0.8965, 0.6505, 0.4769], ["Zn", 0.7847, 0.6018, 0.8421], ["Mg", 0.705, 0.2318, 0.4741], ["Mg", 0.6533, 0.0419, 0.3067], ["Mg", 0.222, 0.9037, 0.7317], ["O", 0.5473, 0.0242, 0.1721], ["O", 0.5745, 0.5631, 0.0442], ["O", 0.8605, 0.2892, 0.4373], ["O", 0.7085, 0.1085, 0.5887], ["Mg", 0.0896, 0.0267, 0.5143], ["O", 0.411, 0.5942, 0.8819], ["O", 0.2466, 0.2781, 0.7617], ["O", 0.499, 0.4391, 0.3621], ["O", 0.8464, 0.6603, 0.1398], ["Mg", 0.8621, 0.0743, 0.6471], ["Mg", 0.4332, 0.1417, 0.3873], ["O", 0.667, 0.2474, 0.1023], ["Mg", 0.337, 0.8155, 0.9684], ["Mg", 0.1585, 0.0882, 0.2466], ["Zn", 0.3683, 0.4426, 0.2586], ["Mg", 0.4425, 0.4648, 0.9956], ["Mg", 0.992, 0.618, 0.2131], ["O", 0.5281, 0.676, 0.4848], ["Mg", 0.2053, 0.2698, 0.4218], ["O", 0.8429, 0.973, 0.7846], ["Mg", 0.8347, 0.7753, 0.0191], ["O", 0.5123, 0.368, 0.8715], ["O", 0.8123, 0.0759, 0.2568], ["O", 0.0129, 0.3349, 0.9108], ["O", 0.575, 0.9212, 0.715], ["O", 0.6884, 0.4951, 0.7723], ["O", 0.1023, 0.0878, 0.8976], ["O", 0.9386, 0.9639, 0.5477], ["O", 0.9495, 0.277, 0.1757], ["O", 0.0136, 0.6811, 0.5951], ["Mg", 0.6265, 0.2192, 0.6988], ["Mg", 0.2725, 0.6313, 0.8034], ["Mg", 0.5083, 0.5094, 0.7598], ["O", 0.085, 0.1518, 0.392], ["Mg", 0.9833, 0.9698, 0.8855], ["Mg", 0.2751, 0.6975, 0.2945], ["O", 0.6274, 0.3384, 0.5792], ["Mg", 0.9562, 0.4822, 0.9789], ["Zn", 0.0918, 0.3619, 0.1813], ["Zn", 0.0437, 0.8419, 0.3387], ["O", 0.4442, 0.3234, 0.1501], ["O", 0.3455, 0.593, 0.1787], ["O", 0.4005, 0.4757, 0.627], ["O", 0.8801, 0.0842, 0.0085], ["Mg", 0.0542, 0.7382, 0.8949], ["Mg", 0.1664, 0.7307, 0.5463], ["Mg", 0.7488, 0.4452, 0.6232], ["Mg", 0.1699, 0.3852, 0.8707]]}, "structure_after_r2scan": {"lattice_angstrom": [[11.345, -0.431, -0.345], [-0.431, 12.027, 0.307], [-0.345, 0.307, 11.854]], "sites_fractional": [["O", 0.7324, 0.4238, 0.2325], ["O", 0.6467, 0.9252, 0.4256], ["O", 0.2491, 0.6279, 0.4505], ["Mg", 0.6035, 0.9083, 0.0626], ["O", 0.4289, 0.0181, 0.5174], ["Mg", 0.018, 0.1949, 0.0166], ["Mg", 0.1423, 0.4978, 0.4093], ["Mg", 0.3899, 0.6283, 0.5656], ["Zn", 0.7249, 0.8536, 0.767], ["Zn", 0.8394, 0.4417, 0.3638], ["O", 0.3618, 0.9095, 0.8234], ["Mg", 0.8063, 0.3363, 0.1269], ["Mg", 0.5245, 0.1464, 0.0521], ["O", 0.2875, 0.7492, 0.6632], ["Mg", 0.5472, 0.6773, 0.9157], ["Mg", 0.4423, 0.8198, 0.7172], ["O", 0.1194, 0.7373, 0.237], ["Mg", 0.3873, 0.9574, 0.2003], ["O", 0.6109, 0.7009, 0.2735], ["Mg", 0.9508, 0.8165, 0.6499], ["Mg", 0.5417, 0.7957, 0.3797], ["O", 0.9076, 0.4191, 0.6605], ["O", 0.7626, 0.8784, 0.1221], ["O", 0.8792, 0.785, 0.3733], ["O", 0.7239, 0.7349, 0.8936], ["Mg", 0.5922, 0.9911, 0.5645], ["O", 0.9929, 0.8352, 0.9982], ["O", 0.4751, 0.1539, 0.7376], ["Mg", 0.7693, 0.7573, 0.2418], ["O", 0.5915, 0.1928, 0.3511], ["O", 0.2611, 0.4154, 0.0123], ["O", 0.2162, 0.6993, 0.9406], ["Mg", 0.8019, 0.8771, 0.4777], ["Mg", 0.9772, 0.3176, 0.5599], ["Mg", 0.1308, 0.1557, 0.7467], ["O", 0.1682, 0.5092, 0.7515], ["O", 0.9768, 0.195, 0.6771], ["O", 0.0525, 0.959, 0.2197], ["Mg", 0.4982, 0.6683, 0.1456], ["Mg", 0.7362, 0.1041, 0.1025], ["Mg", 0.3159, 0.933, 0.419], ["Mg", 0.0095, 0.5508, 0.704], ["Mg", 0.1172, 0.857, 0.1187], ["O", 0.0625, 0.8523, 0.7746], ["O", 0.1567, 0.8808, 0.4647], ["Mg", 0.4007, 0.2516, 0.8352], ["Mg", 0.6076, 0.5757, 0.3906], ["O", 0.9844, 0.5423, 0.3565], ["O", 0.3187, 0.0577, 0.2997], ["O", 0.7495, 0.2375, 0.8185], ["O", 0.1659, 0.179, 0.1131], ["O", 0.2098, 0.3947, 0.3012], ["Mg", 0.6775, 0.3355, 0.9218], ["O", 0.7611, 0.5437, 0.4672], ["Mg", 0.305, 0.2744, 0.0844], ["O", 0.9539, 0.6014, 0.8496], ["Mg", 0.7703, 0.0851, 0.8849], ["Mg", 0.6442, 0.6738, 0.6311], ["Mg", 0.2439, 0.4091, 0.6531], ["Mg", 0.908, 0.297, 0.7786], ["O", 0.1346, 0.3761, 0.5246], ["O", 0.3857, 0.8331, 0.3181], ["Mg", 0.503, 0.0147, 0.8241], ["O", 0.4899, 0.7888, 0.0242], ["O", 0.5175, 0.6843, 0.7324], ["O", 0.3579, 0.2437, 0.4925], ["Mg", 0.231, 0.5695, 0.0526], ["O", 0.7772, 0.7858, 0.6268], ["O", 0.3732, 0.1699, 0.9819], ["Zn", 0.2299, 0.0704, 0.0], ["Mg", 0.4719, 0.3752, 0.5173], ["Mg", 0.8986, 0.984, 0.1586], ["O", 0.7937, 0.4488, 0.9925], ["O", 0.6174, 0.0414, 0.9553], ["Mg", 0.3568, 0.122, 0.6137], ["Mg", 0.7267, 0.5401, 0.1076], ["O", 0.2706, 0.9267, 0.0734], ["Mg", 0.9309, 0.1934, 0.3179], ["O", 0.1993, 0.0528, 0.6453], ["Mg", 0.5793, 0.3398, 0.26], ["O", 0.0648, 0.5233, 0.0961], ["Mg", 0.9063, 0.6408, 0.4574], ["Zn", 0.7831, 0.5974, 0.8409], ["Mg", 0.7058, 0.2355, 0.4746], ["Mg", 0.6518, 0.0491, 0.3107], ["Mg", 0.2172, 0.9034, 0.724], ["O", 0.5515, 0.0195, 0.1689], ["O", 0.5733, 0.5703, 0.0529], ["O", 0.8649, 0.2893, 0.4286], ["O", 0.7095, 0.1147, 0.5908], ["Mg", 0.0878, 0.0233, 0.5109], ["O", 0.4068, 0.5682, 0.8839], ["O", 0.2451, 0.2851, 0.7688], ["O", 0.5051, 0.4415, 0.3655], ["O", 0.8435, 0.66, 0.1434], ["Mg", 0.8644, 0.0668, 0.6479], ["Mg", 0.4317, 0.1449, 0.3954], ["O", 0.6694, 0.2442, 0.0708], ["Mg", 0.3324, 0.8278, 0.9673], ["Mg", 0.1575, 0.0899, 0.2534], ["Zn", 0.3699, 0.4514, 0.2546], ["Mg", 0.4499, 0.4537, 0.0012], ["Mg", 0.9982, 0.6168, 0.2038], ["O", 0.5374, 0.6743, 0.4946], ["Mg", 0.2019, 0.2752, 0.4257], ["O", 0.8407, 0.9815, 0.7942], ["Mg", 0.832, 0.7766, 0.0219], ["O", 0.5181, 0.3706, 0.8756], ["O", 0.8108, 0.0809, 0.2555], ["O", 0.0119, 0.3344, 0.9111], ["O", 0.5804, 0.9253, 0.7178], ["O", 0.6812, 0.5339, 0.725], ["O", 0.0965, 0.0893, 0.8967], ["O", 0.9336, 0.9616, 0.5542], ["O", 0.9576, 0.2802, 0.1701], ["O", 0.0101, 0.6783, 0.5894], ["Mg", 0.6319, 0.2138, 0.692], ["Mg", 0.2762, 0.6328, 0.8033], ["Mg", 0.5036, 0.5064, 0.7654], ["O", 0.0881, 0.1476, 0.3883], ["Mg", 0.9916, 0.9565, 0.8777], ["Mg", 0.2775, 0.6987, 0.2975], ["O", 0.6299, 0.3319, 0.5737], ["Mg", 0.962, 0.4758, 0.9659], ["Zn", 0.0959, 0.3802, 0.1752], ["Zn", 0.0434, 0.8386, 0.3384], ["O", 0.4447, 0.3483, 0.1529], ["O", 0.3413, 0.6033, 0.1867], ["O", 0.4034, 0.4723, 0.6235], ["O", 0.8776, 0.0864, 0.0213], ["Mg", 0.056, 0.7333, 0.8943], ["Mg", 0.1671, 0.7287, 0.5402], ["Mg", 0.7473, 0.4524, 0.6101], ["Mg", 0.1742, 0.3851, 0.8702]]}, "run_times": ["r²SCAN and HSE06 on the channel's crystal in our DFT code (8 atoms): 8 s on 16 vCPUs (Intel Xeon).", "melt, quench and vibrations of the glass with PET-MAD, 6 runs (134 atoms): 2,278 to 2,480 s each on 4 vCPUs (AMD EPYC).", "r²SCAN relaxation of the glass in our DFT code, 6 runs (134 atoms): 249 to 712 s each on 16 vCPUs (Intel Xeon).", "levels of the glass in our DFT code, once with HSE06 and twice with dielectric-dependent PBE0, 6 runs (134 atoms): 522 to 969 s each on 16 vCPUs (Intel Xeon).", "melt and quench of the insulator on the channel with PET-MAD, 10 runs (304 atoms): 1,265 to 2,279 s each on 16 vCPUs (AMD EPYC).", "r²SCAN relaxation of the stack in our DFT code, 10 runs (400 atoms): 191 to 521 s each on 16 vCPUs (Intel Xeon)."]}